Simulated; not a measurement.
{"material": "amorphous SmYO₃ on GaN", "family": "amorphous insulators on GaN and silicon carbide", "design": {"channel": "GaN", "host": "Sm", "guest": "Y", "share": 0.5, "nitrogen": 0}, "what": "one periodic stack of amorphous SmYO₃ and GaN(0001), with two interfaces", "formula": "Ga120Sm20Y20H18N120O69", "method": "Quenched from the melt with the learned potential PET-MAD, and partly relaxed in r²SCAN (our DFT code) with the channel's inner planes held. The barriers use this stack's line-up, HSE06 edges for the channel, and dielectric-dependent PBE0 edges for the vibrating glass. The channel is two mirrored halves, whose backs are capped with hydrogen and face each other across a gap.", "check_against_measurements": {"summary": "Barriers for holes were compared with 18 photoemission values from three groups, mostly of simple oxides on GaN. A change of insulator within one group's values was 0.63 eV off, against 1.03 eV for predicting no change, but among the metal oxides alone it was hardly better than predicting no change. Barriers for electrons failed the same check (1.6 eV off, no better than no change), and oxynitrides, the interface's own dipole and the other properties are unchecked.", "properties": {"barrier for holes": {"bar": "missed, with an error in a change of 0.63 eV, where 0.5 was allowed and predicting no change gives 1.03", "least_change_taken_as_resolved": "0.65 eV"}}, "failed": {"barrier for electrons": "an error in a change of 1.63 eV, against a bar of 0.50 and 1.60 for predicting no change"}}, "known_limit": "Against 12 measured cases on GaN and SiC, ten of this method's conduction edges were within about 0.8 eV, as often high as low. MgO's was about 3 eV too low, and that of an oxide of Al and Ti 1.5 eV too high. So a change in the barrier for electrons between insulators was no better than predicting none. Where our DFT code holds a lanthanide's 4f shell in the core, it uses pslibrary's PAW files with an added f projector. That projector was set by agreement with VASP, so a repeat in VASP isn't wholly independent.", "caveats": ["The learned potential treated Sm as Y. DFT has Sm with its 4f shell in the core, so the edges leave out any 4f levels.", "By our own rule, a cell is partly crystallised if its cations' strongest Bragg peak is over half a perfect crystal's. Glassy ones have 0.15 to 0.4 of it, and some lie between.", "The hybrid's gaps of these glasses can miss those of real films by about 2 eV either way. Silica's is 9.9 eV against a measured 8.9 (Afanas'ev and Stesmans, 2000), and MgO's barriers on GaN are 2.3 eV for holes and 0.1 for electrons, against a measured 1.2 and 2.8 (Supardan and colleagues, 2019)."], "quench_ps": 13.8, "partly_crystallised": false, "strongest_bragg_peak_of_the_cations": 0.282, "barriers_ev": {"electrons": 0.837, "holes": 1.438}, "r2scan_gap_at_one_k_point_ev": 2.412, "largest_force_left_ev_angstrom": 0.442, "structure_from_learned_potential": {"lattice_angstrom": [[9.567, 5.524, 0.0], [-9.567, 5.524, 0.0], [0.0, 0.0, 45.822]], "sites_fractional": [["Ga", 0.0008, 0.501, 0.6102], ["Ga", 0.1773, 0.8362, 0.6133], ["Ga", 0.0041, 0.0052, 0.6131], ["Ga", 0.1686, 0.3384, 0.6129], ["Ga", 0.3406, 0.6715, 0.6123], ["Ga", 0.3306, 0.1679, 0.6139], ["Ga", 0.5018, 0.5011, 0.6132], ["Ga", 0.6685, 0.8347, 0.6116], ["Ga", 0.5032, 0.0075, 0.61], ["Ga", 0.6701, 0.3376, 0.6119], ["Ga", 0.8362, 0.6702, 0.6136], ["Ga", 0.8378, 0.1694, 0.6115], ["N", 0.1717, 0.6687, 0.5982], ["N", 0.3342, 0.0054, 0.5979], ["N", 0.1673, 0.1711, 0.5986], ["N", 0.3372, 0.5032, 0.5987], ["N", 0.5037, 0.8384, 0.5979], ["N", 0.5002, 0.3332, 0.5991], ["N", 0.6691, 0.667, 0.5986], ["N", 0.8366, 0.0007, 0.5982], ["N", 0.6725, 0.173, 0.5976], ["N", 0.8347, 0.5047, 0.5981], ["N", 0.006, 0.8365, 0.6003], ["N", 0.0026, 0.3351, 0.5975], ["Ga", 0.1679, 0.6675, 0.5557], ["Ga", 0.3329, 0.001, 0.5556], ["Ga", 0.1669, 0.1674, 0.5561], ["Ga", 0.3339, 0.5001, 0.556], ["Ga", 0.5005, 0.8336, 0.5554], ["Ga", 0.4997, 0.3329, 0.5563], ["Ga", 0.667, 0.6662, 0.556], ["Ga", 0.8341, 1.0, 0.5557], ["Ga", 0.668, 0.1679, 0.5553], ["Ga", 0.8332, 0.5009, 0.5556], ["Ga", 0.0011, 0.8339, 0.5566], ["Ga", 0.0005, 0.3333, 0.5553], ["N", 0.0, 0.5, 0.5417], ["N", 0.1667, 0.8333, 0.5417], ["N", 0.0, 0.0, 0.5417], ["N", 0.1667, 0.3333, 0.5417], ["N", 0.3333, 0.6667, 0.5417], ["N", 0.3333, 0.1667, 0.5417], ["N", 0.5, 0.5, 0.5417], ["N", 0.6667, 0.8333, 0.5417], ["N", 0.5, 0.0, 0.5417], ["N", 0.6667, 0.3333, 0.5417], ["N", 0.8333, 0.6667, 0.5417], ["N", 0.8333, 0.1667, 0.5417], ["Ga", 0.0, 0.5, 0.499], ["Ga", 0.1667, 0.8333, 0.499], ["Ga", 0.0, 0.0, 0.499], ["Ga", 0.1667, 0.3333, 0.499], ["Ga", 0.3333, 0.6667, 0.499], ["Ga", 0.3333, 0.1667, 0.499], ["Ga", 0.5, 0.5, 0.499], ["Ga", 0.6667, 0.8333, 0.499], ["Ga", 0.5, 0.0, 0.499], ["Ga", 0.6667, 0.3333, 0.499], ["Ga", 0.8333, 0.6667, 0.499], ["Ga", 0.8333, 0.1667, 0.499], ["N", 0.1667, 0.6667, 0.485], ["N", 0.3333, 1.0, 0.485], ["N", 0.1667, 0.1667, 0.485], ["N", 0.3333, 0.5, 0.485], ["N", 0.5, 0.8333, 0.485], ["N", 0.5, 0.3333, 0.485], ["N", 0.6667, 0.6667, 0.485], ["N", 0.8333, 1.0, 0.485], ["N", 0.6667, 0.1667, 0.485], ["N", 0.8333, 0.5, 0.485], ["N", 0.0, 0.8333, 0.485], ["N", 1.0, 0.3333, 0.485], ["Ga", 0.1667, 0.6667, 0.4423], ["Ga", 0.3333, 1.0, 0.4423], ["Ga", 0.1667, 0.1667, 0.4423], ["Ga", 0.3333, 0.5, 0.4423], ["Ga", 0.5, 0.8333, 0.4423], ["Ga", 0.5, 0.3333, 0.4423], ["Ga", 0.6667, 0.6667, 0.4423], ["Ga", 0.8333, 1.0, 0.4423], ["Ga", 0.6667, 0.1667, 0.4423], ["Ga", 0.8333, 0.5, 0.4423], ["Ga", 0.0, 0.8333, 0.4423], ["Ga", 1.0, 0.3333, 0.4423], ["N", 0.0, 0.5, 0.4283], ["N", 0.1667, 0.8333, 0.4283], ["N", 0.0, 0.0, 0.4283], ["N", 0.1667, 0.3333, 0.4283], ["N", 0.3333, 0.6667, 0.4283], ["N", 0.3333, 0.1667, 0.4283], ["N", 0.5, 0.5, 0.4283], ["N", 0.6667, 0.8333, 0.4283], ["N", 0.5, 0.0, 0.4283], ["N", 0.6667, 0.3333, 0.4283], ["N", 0.8333, 0.6667, 0.4283], ["N", 0.8333, 0.1667, 0.4283], ["Ga", 0.0, 0.5, 0.3856], ["Ga", 0.1667, 0.8333, 0.3856], ["Ga", 0.0, 0.0, 0.3856], ["Ga", 0.1667, 0.3333, 0.3856], ["Ga", 0.3333, 0.6667, 0.3856], ["Ga", 0.3333, 0.1667, 0.3856], ["Ga", 0.5, 0.5, 0.3856], ["Ga", 0.6667, 0.8333, 0.3856], ["Ga", 0.5, 0.0, 0.3856], ["Ga", 0.6667, 0.3333, 0.3856], ["Ga", 0.8333, 0.6667, 0.3856], ["Ga", 0.8333, 0.1667, 0.3856], ["N", 0.1667, 0.6667, 0.3716], ["N", 0.3333, 1.0, 0.3716], ["N", 0.1667, 0.1667, 0.3716], ["N", 0.3333, 0.5, 0.3716], ["N", 0.5, 0.8333, 0.3716], ["N", 0.5, 0.3333, 0.3716], ["N", 0.6667, 0.6667, 0.3716], ["N", 0.8333, 1.0, 0.3716], ["N", 0.6667, 0.1667, 0.3716], ["N", 0.8333, 0.5, 0.3716], ["N", 0.0, 0.8333, 0.3716], ["N", 1.0, 0.3333, 0.3716], ["H", 0.3333, 1.0, 0.3494], ["H", 0.1667, 0.1667, 0.3494], ["H", 0.3333, 0.5, 0.3494], ["H", 0.5, 0.8333, 0.3494], ["H", 0.6667, 0.6667, 0.3494], ["H", 0.6667, 0.1667, 0.3494], ["H", 0.8333, 0.5, 0.3494], ["H", 0.0, 0.8333, 0.3494], ["H", 1.0, 0.3333, 0.3494], ["Ga", 0.0123, 0.5101, 0.9988], ["Ga", 0.1616, 0.846, 0.0004], ["Ga", 0.9976, 0.0076, 0.9994], ["Ga", 0.1716, 0.3379, 0.0006], ["Ga", 0.3393, 0.6691, 0.0046], ["Ga", 0.3331, 0.1733, 0.9997], ["Ga", 0.5014, 0.5016, 0.0002], ["Ga", 0.667, 0.8382, 0.9992], ["Ga", 0.4888, 0.9958, 0.0006], ["Ga", 0.6616, 0.3299, 0.9996], ["Ga", 0.8345, 0.661, 0.998], ["Ga", 0.8311, 0.173, 0.0007], ["N", 0.1711, 0.679, 0.014], ["N", 0.3299, 0.0061, 0.0147], ["N", 0.1661, 0.1695, 0.0146], ["N", 0.3361, 0.5002, 0.0158], ["N", 0.5046, 0.8389, 0.0155], ["N", 0.5009, 0.3359, 0.0144], ["N", 0.6702, 0.6708, 0.0125], ["N", 0.8312, 0.0055, 0.0138], ["N", 0.66, 0.1635, 0.0139], ["N", 0.8358, 0.4961, 0.013], ["N", 0.9916, 0.8352, 0.0134], ["N", 0.0025, 0.3385, 0.0134], ["Ga", 0.1666, 0.6684, 0.0568], ["Ga", 0.3331, 0.0011, 0.0569], ["Ga", 0.1668, 0.1669, 0.0566], ["Ga", 0.3338, 0.499, 0.0576], ["Ga", 0.502, 0.835, 0.0574], ["Ga", 0.5001, 0.3335, 0.0566], ["Ga", 0.6676, 0.6674, 0.0558], ["Ga", 0.8332, 0.0004, 0.0563], ["Ga", 0.6657, 0.1662, 0.0565], ["Ga", 0.8338, 0.4993, 0.0559], ["Ga", 0.9984, 0.8334, 0.0562], ["Ga", 0.0005, 0.3342, 0.0563], ["N", 0.0, 0.5, 0.0706], ["N", 0.1667, 0.8333, 0.0706], ["N", 0.0, 0.0, 0.0706], ["N", 0.1667, 0.3333, 0.0706], ["N", 0.3333, 0.6667, 0.0706], ["N", 0.3333, 0.1667, 0.0706], ["N", 0.5, 0.5, 0.0706], ["N", 0.6667, 0.8333, 0.0706], ["N", 0.5, 0.0, 0.0706], ["N", 0.6667, 0.3333, 0.0706], ["N", 0.8333, 0.6667, 0.0706], ["N", 0.8333, 0.1667, 0.0706], ["Ga", 0.0, 0.5, 0.1134], ["Ga", 0.1667, 0.8333, 0.1134], ["Ga", 0.0, 0.0, 0.1134], ["Ga", 0.1667, 0.3333, 0.1134], ["Ga", 0.3333, 0.6667, 0.1134], ["Ga", 0.3333, 0.1667, 0.1134], ["Ga", 0.5, 0.5, 0.1134], ["Ga", 0.6667, 0.8333, 0.1134], ["Ga", 0.5, 0.0, 0.1134], ["Ga", 0.6667, 0.3333, 0.1134], ["Ga", 0.8333, 0.6667, 0.1134], ["Ga", 0.8333, 0.1667, 0.1134], ["N", 0.1667, 0.6667, 0.1273], ["N", 0.3333, 1.0, 0.1273], ["N", 0.1667, 0.1667, 0.1273], ["N", 0.3333, 0.5, 0.1273], ["N", 0.5, 0.8333, 0.1273], ["N", 0.5, 0.3333, 0.1273], ["N", 0.6667, 0.6667, 0.1273], ["N", 0.8333, 1.0, 0.1273], ["N", 0.6667, 0.1667, 0.1273], ["N", 0.8333, 0.5, 0.1273], ["N", 0.0, 0.8333, 0.1273], ["N", 1.0, 0.3333, 0.1273], ["Ga", 0.1667, 0.6667, 0.17], ["Ga", 0.3333, 1.0, 0.17], ["Ga", 0.1667, 0.1667, 0.17], ["Ga", 0.3333, 0.5, 0.17], ["Ga", 0.5, 0.8333, 0.17], ["Ga", 0.5, 0.3333, 0.17], ["Ga", 0.6667, 0.6667, 0.17], ["Ga", 0.8333, 1.0, 0.17], ["Ga", 0.6667, 0.1667, 0.17], ["Ga", 0.8333, 0.5, 0.17], ["Ga", 0.0, 0.8333, 0.17], ["Ga", 1.0, 0.3333, 0.17], ["N", 0.0, 0.5, 0.184], ["N", 0.1667, 0.8333, 0.184], ["N", 0.0, 0.0, 0.184], ["N", 0.1667, 0.3333, 0.184], ["N", 0.3333, 0.6667, 0.184], ["N", 0.3333, 0.1667, 0.184], ["N", 0.5, 0.5, 0.184], ["N", 0.6667, 0.8333, 0.184], ["N", 0.5, 0.0, 0.184], ["N", 0.6667, 0.3333, 0.184], ["N", 0.8333, 0.6667, 0.184], ["N", 0.8333, 0.1667, 0.184], ["Ga", 0.0, 0.5, 0.2267], ["Ga", 0.1667, 0.8333, 0.2267], ["Ga", 0.0, 0.0, 0.2267], ["Ga", 0.1667, 0.3333, 0.2267], ["Ga", 0.3333, 0.6667, 0.2267], ["Ga", 0.3333, 0.1667, 0.2267], ["Ga", 0.5, 0.5, 0.2267], ["Ga", 0.6667, 0.8333, 0.2267], ["Ga", 0.5, 0.0, 0.2267], ["Ga", 0.6667, 0.3333, 0.2267], ["Ga", 0.8333, 0.6667, 0.2267], ["Ga", 0.8333, 0.1667, 0.2267], ["N", 0.1667, 0.6667, 0.2407], ["N", 0.3333, 1.0, 0.2407], ["N", 0.1667, 0.1667, 0.2407], ["N", 0.3333, 0.5, 0.2407], ["N", 0.5, 0.8333, 0.2407], ["N", 0.5, 0.3333, 0.2407], ["N", 0.6667, 0.6667, 0.2407], ["N", 0.8333, 1.0, 0.2407], ["N", 0.6667, 0.1667, 0.2407], ["N", 0.8333, 0.5, 0.2407], ["N", 0.0, 0.8333, 0.2407], ["N", 1.0, 0.3333, 0.2407], ["H", 0.3333, 1.0, 0.2629], ["H", 0.1667, 0.1667, 0.2629], ["H", 0.3333, 0.5, 0.2629], ["H", 0.5, 0.8333, 0.2629], ["H", 0.6667, 0.6667, 0.2629], ["H", 0.6667, 0.1667, 0.2629], ["H", 0.8333, 0.5, 0.2629], ["H", 0.0, 0.8333, 0.2629], ["H", 1.0, 0.3333, 0.2629], ["O", 0.3842, 0.3434, 0.8338], ["O", 0.6553, 0.5738, 0.7836], ["Y", 0.0462, 0.854, 0.6779], ["O", 0.8203, 0.1903, 0.9597], ["Y", 0.1072, 0.834, 0.8079], ["O", 0.6662, 0.1079, 0.7677], ["O", 0.3305, 0.1864, 0.9598], ["O", 0.8258, 0.325, 0.7075], ["O", 0.2064, 0.8411, 0.6534], ["O", 0.3426, 0.7246, 0.906], ["O", 0.3423, 0.1439, 0.9002], ["Sm", 0.3659, 0.5127, 0.7361], ["O", 0.9963, 0.8014, 0.7628], ["O", 0.8303, 0.7754, 0.8973], ["Y", 0.7967, 0.0734, 0.8002], ["Y", 0.4413, 0.8571, 0.8698], ["O", 0.8424, 0.6757, 0.655], ["Y", 0.3084, 0.1394, 0.8525], ["O", 0.3554, 0.3284, 0.7131], ["Sm", 0.5921, 0.3984, 0.8139], ["O", 0.6228, 0.9701, 0.7002], ["O", 0.233, 0.4043, 0.895], ["Sm", 0.1535, 0.7297, 0.7446], ["O", 0.3154, 0.9349, 0.7599], ["O", 0.7658, 0.9206, 0.834], ["O", 0.3131, 0.1816, 0.6539], ["Sm", 0.3947, 0.8603, 0.6786], ["O", 0.3353, 0.5069, 0.7821], ["O", 0.0513, 0.6703, 0.7023], ["Sm", 0.3459, 0.5226, 0.934], ["O", 0.1595, 0.4328, 0.7167], ["Sm", 0.9921, 0.9928, 0.7444], ["Y", 0.198, 0.2875, 0.8017], ["Sm", 0.9559, 0.4274, 0.8079], ["O", 0.1188, 0.6466, 0.7911], ["O", 0.8258, 0.6213, 0.9582], ["Y", 0.5708, 0.8796, 0.7441], ["Sm", 0.6532, 0.667, 0.6805], ["O", 0.0263, 0.1018, 0.9002], ["Y", 0.6359, 0.0117, 0.9386], ["O", 0.9659, 0.1331, 0.7132], ["Y", 0.248, 0.7528, 0.9446], ["O", 0.7756, 0.8944, 0.7685], ["O", 0.9777, 0.7962, 0.8455], ["Y", 0.4532, 0.0332, 0.7983], ["O", 0.0046, 0.0452, 0.9602], ["O", 0.8551, 0.8321, 0.7062], ["O", 0.6712, 0.8251, 0.6516], ["Sm", 0.9241, 0.9463, 0.8646], ["O", 0.1674, 0.3574, 0.6531], ["O", 0.6455, 0.3078, 0.9592], ["O", 0.5084, 0.8373, 0.7914], ["Y", 0.8037, 0.6054, 0.868], ["Sm", 0.0519, 0.2921, 0.8673], ["Sm", 0.7035, 0.6906, 0.9356], ["O", 0.8333, 0.1568, 0.6515], ["O", 0.5759, 0.6833, 0.7263], ["Sm", 0.0064, 0.2216, 0.9356], ["O", 0.5079, 0.5002, 0.96], ["O", 0.3568, 0.6689, 0.9654], ["O", 0.9092, 0.3104, 0.9023], ["Y", 0.4987, 0.3233, 0.9294], ["O", 0.5075, 0.2486, 0.7757], ["O", 0.1854, 0.3569, 0.9606], ["Sm", 0.4919, 0.3213, 0.6787], ["O", 0.9879, 0.2518, 0.784], ["Y", 0.9669, 0.3051, 0.7381], ["O", 0.0106, 0.0144, 0.6545], ["Sm", 0.7673, 0.6774, 0.746], ["O", 0.5111, 0.4996, 0.6536], ["O", 0.1567, 0.0159, 0.7109], ["O", 0.0971, 0.1451, 0.8416], ["Y", 0.8449, 0.4238, 0.9374], ["Sm", 0.6771, 0.3075, 0.7443], ["Y", 0.8239, 0.9933, 0.6786], ["O", 0.3447, 0.7334, 0.7228], ["O", 0.7144, 0.4154, 0.8995], ["Sm", 0.1661, 0.5303, 0.6751], ["O", 0.3115, 0.8517, 0.8331], ["Sm", 0.1633, 0.0373, 0.933], ["O", 0.5163, 0.1781, 0.7102], ["Y", 0.6329, 0.7345, 0.81], ["O", 0.5265, 0.5325, 0.9062], ["O", 0.1511, 0.8689, 0.9598], ["Y", 0.3055, 0.6591, 0.8096], ["Y", 0.1638, 0.2091, 0.6842], ["O", 0.8541, 0.2279, 0.8377], ["O", 0.4607, 0.7, 0.845], ["O", 0.6729, 0.8509, 0.9579], ["Y", 0.6749, 0.1676, 0.677], ["O", 0.6123, 0.0375, 0.8922], ["O", 0.1547, 0.4488, 0.8316], ["Y", 0.8561, 0.5103, 0.6812], ["O", 0.0484, 0.5412, 0.9584], ["O", 0.3531, 0.682, 0.6532], ["Sm", 0.7168, 0.2484, 0.8691], ["O", 0.1749, 0.1694, 0.7626], ["O", 0.9935, 0.4964, 0.6499], ["Sm", 0.3329, 0.1338, 0.7418], ["O", 0.8812, 0.4253, 0.7642], ["O", 0.5281, 0.1774, 0.8391], ["O", 0.6329, 0.5834, 0.8435], ["O", 0.7992, 0.4481, 0.8355], ["O", 0.4512, 0.9594, 0.9607], ["O", 0.6766, 0.345, 0.6531], ["Sm", 0.4203, 0.5087, 0.8652], ["O", 0.6914, 0.503, 0.712], ["O", 0.2597, 0.0484, 0.8097], ["O", 0.5048, 0.0279, 0.6495]]}, "structure_after_r2scan": {"lattice_angstrom": [[9.567, 5.524, 0.0], [-9.567, 5.524, 0.0], [0.0, 0.0, 45.822]], "sites_fractional": [["Ga", 0.0033, 0.5001, 0.6113], ["Ga", 0.1715, 0.8324, 0.6123], ["Ga", 0.0005, 0.0001, 0.612], ["Ga", 0.1667, 0.3337, 0.6117], ["Ga", 0.3363, 0.6661, 0.6112], ["Ga", 0.3279, 0.1616, 0.6114], ["Ga", 0.5008, 0.4994, 0.6113], ["Ga", 0.666, 0.8318, 0.6113], ["Ga", 0.5026, 0.0057, 0.6095], ["Ga", 0.67, 0.333, 0.6109], ["Ga", 0.8324, 0.6675, 0.6133], ["Ga", 0.8355, 0.1668, 0.612], ["N", 0.1696, 0.6664, 0.5977], ["N", 0.3323, 0.9997, 0.5971], ["N", 0.1644, 0.1666, 0.5977], ["N", 0.3344, 0.4992, 0.5978], ["N", 0.501, 0.8353, 0.5979], ["N", 0.4996, 0.3298, 0.5985], ["N", 0.6678, 0.6659, 0.5978], ["N", 0.8341, 0.999, 0.5981], ["N", 0.6717, 0.1694, 0.5969], ["N", 0.8358, 0.5027, 0.5985], ["N", 0.0021, 0.8328, 0.5993], ["N", 0.0006, 0.3328, 0.5978], ["Ga", 0.1671, 0.6669, 0.5555], ["Ga", 0.3326, 0.9999, 0.5552], ["Ga", 0.1661, 0.1667, 0.5555], ["Ga", 0.3333, 0.4997, 0.5555], ["Ga", 0.5002, 0.8334, 0.5554], ["Ga", 0.4998, 0.3326, 0.5558], ["Ga", 0.6673, 0.6666, 0.5556], ["Ga", 0.8337, 0.0001, 0.5558], ["Ga", 0.6679, 0.1673, 0.555], ["Ga", 0.8339, 0.501, 0.5559], ["Ga", 0.0002, 0.8332, 0.5563], ["Ga", 1.0, 0.3331, 0.5556], ["N", 0.0, 0.5, 0.5417], ["N", 0.1667, 0.8333, 0.5417], ["N", 0.0, 0.0, 0.5417], ["N", 0.1667, 0.3333, 0.5417], ["N", 0.3333, 0.6667, 0.5417], ["N", 0.3333, 0.1667, 0.5417], ["N", 0.5, 0.5, 0.5417], ["N", 0.6667, 0.8333, 0.5417], ["N", 0.5, 0.0, 0.5417], ["N", 0.6667, 0.3333, 0.5417], ["N", 0.8333, 0.6667, 0.5417], ["N", 0.8333, 0.1667, 0.5417], ["Ga", 0.0, 0.5, 0.499], ["Ga", 0.1667, 0.8333, 0.499], ["Ga", 0.0, 0.0, 0.499], ["Ga", 0.1667, 0.3333, 0.499], ["Ga", 0.3333, 0.6667, 0.499], ["Ga", 0.3333, 0.1667, 0.499], ["Ga", 0.5, 0.5, 0.499], ["Ga", 0.6667, 0.8333, 0.499], ["Ga", 0.5, 0.0, 0.499], ["Ga", 0.6667, 0.3333, 0.499], ["Ga", 0.8333, 0.6667, 0.499], ["Ga", 0.8333, 0.1667, 0.499], ["N", 0.1667, 0.6667, 0.485], ["N", 0.3333, 1.0, 0.485], ["N", 0.1667, 0.1667, 0.485], ["N", 0.3333, 0.5, 0.485], ["N", 0.5, 0.8333, 0.485], ["N", 0.5, 0.3333, 0.485], ["N", 0.6667, 0.6667, 0.485], ["N", 0.8333, 1.0, 0.485], ["N", 0.6667, 0.1667, 0.485], ["N", 0.8333, 0.5, 0.485], ["N", 0.0, 0.8333, 0.485], ["N", 1.0, 0.3333, 0.485], ["Ga", 0.1667, 0.6667, 0.4423], ["Ga", 0.3333, 1.0, 0.4423], ["Ga", 0.1667, 0.1667, 0.4423], ["Ga", 0.3333, 0.5, 0.4423], ["Ga", 0.5, 0.8333, 0.4423], ["Ga", 0.5, 0.3333, 0.4423], ["Ga", 0.6667, 0.6667, 0.4423], ["Ga", 0.8333, 1.0, 0.4423], ["Ga", 0.6667, 0.1667, 0.4423], ["Ga", 0.8333, 0.5, 0.4423], ["Ga", 0.0, 0.8333, 0.4423], ["Ga", 1.0, 0.3333, 0.4423], ["N", 0.0, 0.5, 0.4283], ["N", 0.1667, 0.8333, 0.4283], ["N", 0.0, 0.0, 0.4283], ["N", 0.1667, 0.3333, 0.4283], ["N", 0.3333, 0.6667, 0.4283], ["N", 0.3333, 0.1667, 0.4283], ["N", 0.5, 0.5, 0.4283], ["N", 0.6667, 0.8333, 0.4283], ["N", 0.5, 0.0, 0.4283], ["N", 0.6667, 0.3333, 0.4283], ["N", 0.8333, 0.6667, 0.4283], ["N", 0.8333, 0.1667, 0.4283], ["Ga", 0.0, 0.5, 0.3856], ["Ga", 0.1667, 0.8333, 0.3856], ["Ga", 0.0, 0.0, 0.3856], ["Ga", 0.1667, 0.3333, 0.3856], ["Ga", 0.3333, 0.6667, 0.3856], ["Ga", 0.3333, 0.1667, 0.3856], ["Ga", 0.5, 0.5, 0.3856], ["Ga", 0.6667, 0.8333, 0.3856], ["Ga", 0.5, 0.0, 0.3856], ["Ga", 0.6667, 0.3333, 0.3856], ["Ga", 0.8333, 0.6667, 0.3856], ["Ga", 0.8333, 0.1667, 0.3856], ["N", 0.1667, 0.6667, 0.3716], ["N", 0.3333, 1.0, 0.3716], ["N", 0.1667, 0.1667, 0.3716], ["N", 0.3333, 0.5, 0.3716], ["N", 0.5, 0.8333, 0.3716], ["N", 0.5, 0.3333, 0.3716], ["N", 0.6667, 0.6667, 0.3716], ["N", 0.8333, 1.0, 0.3716], ["N", 0.6667, 0.1667, 0.3716], ["N", 0.8333, 0.5, 0.3716], ["N", 0.0, 0.8333, 0.3716], ["N", 1.0, 0.3333, 0.3716], ["H", 0.3333, 1.0, 0.3494], ["H", 0.1667, 0.1667, 0.3494], ["H", 0.3333, 0.5, 0.3494], ["H", 0.5, 0.8333, 0.3494], ["H", 0.6667, 0.6667, 0.3494], ["H", 0.6667, 0.1667, 0.3494], ["H", 0.8333, 0.5, 0.3494], ["H", 0.0, 0.8333, 0.3494], ["H", 1.0, 0.3333, 0.3494], ["Ga", 0.0113, 0.5045, 0.9993], ["Ga", 0.1604, 0.8405, 0.0011], ["Ga", 0.997, 0.0019, 0.0003], ["Ga", 0.172, 0.3347, 0.002], ["Ga", 0.3403, 0.6662, 0.0052], ["Ga", 0.3307, 0.1684, 0.9992], ["Ga", 0.5011, 0.497, 0.0003], ["Ga", 0.6671, 0.8349, 0.0], ["Ga", 0.4865, 0.9917, 0.0011], ["Ga", 0.6598, 0.3248, 1.0], ["Ga", 0.8353, 0.6551, 0.999], ["Ga", 0.8307, 0.1698, 0.0018], ["N", 0.1708, 0.6744, 0.014], ["N", 0.3282, 0.0024, 0.0148], ["N", 0.1657, 0.1651, 0.0149], ["N", 0.3376, 0.4978, 0.0163], ["N", 0.5047, 0.8364, 0.0159], ["N", 0.499, 0.3309, 0.0143], ["N", 0.6704, 0.6667, 0.0126], ["N", 0.8315, 0.0025, 0.0143], ["N", 0.6585, 0.1592, 0.0143], ["N", 0.835, 0.49, 0.0136], ["N", 0.9911, 0.8304, 0.0141], ["N", 0.0026, 0.3349, 0.0141], ["Ga", 0.1663, 0.6678, 0.0568], ["Ga", 0.3328, 0.0009, 0.0569], ["Ga", 0.1669, 0.1662, 0.0568], ["Ga", 0.3342, 0.4989, 0.0579], ["Ga", 0.502, 0.835, 0.0576], ["Ga", 0.4995, 0.3327, 0.0566], ["Ga", 0.6675, 0.6669, 0.0559], ["Ga", 0.8332, 0.0001, 0.0567], ["Ga", 0.6652, 0.1657, 0.0567], ["Ga", 0.8335, 0.4983, 0.0562], ["Ga", 0.9982, 0.8329, 0.0566], ["Ga", 0.0005, 0.3339, 0.0567], ["N", 0.0, 0.5, 0.0706], ["N", 0.1667, 0.8333, 0.0706], ["N", 0.0, 0.0, 0.0706], ["N", 0.1667, 0.3333, 0.0706], ["N", 0.3333, 0.6667, 0.0706], ["N", 0.3333, 0.1667, 0.0706], ["N", 0.5, 0.5, 0.0706], ["N", 0.6667, 0.8333, 0.0706], ["N", 0.5, 0.0, 0.0706], ["N", 0.6667, 0.3333, 0.0706], ["N", 0.8333, 0.6667, 0.0706], ["N", 0.8333, 0.1667, 0.0706], ["Ga", 0.0, 0.5, 0.1134], ["Ga", 0.1667, 0.8333, 0.1134], ["Ga", 0.0, 0.0, 0.1134], ["Ga", 0.1667, 0.3333, 0.1134], ["Ga", 0.3333, 0.6667, 0.1134], ["Ga", 0.3333, 0.1667, 0.1134], ["Ga", 0.5, 0.5, 0.1134], ["Ga", 0.6667, 0.8333, 0.1134], ["Ga", 0.5, 0.0, 0.1134], ["Ga", 0.6667, 0.3333, 0.1134], ["Ga", 0.8333, 0.6667, 0.1134], ["Ga", 0.8333, 0.1667, 0.1134], ["N", 0.1667, 0.6667, 0.1273], ["N", 0.3333, 1.0, 0.1273], ["N", 0.1667, 0.1667, 0.1273], ["N", 0.3333, 0.5, 0.1273], ["N", 0.5, 0.8333, 0.1273], ["N", 0.5, 0.3333, 0.1273], ["N", 0.6667, 0.6667, 0.1273], ["N", 0.8333, 1.0, 0.1273], ["N", 0.6667, 0.1667, 0.1273], ["N", 0.8333, 0.5, 0.1273], ["N", 0.0, 0.8333, 0.1273], ["N", 1.0, 0.3333, 0.1273], ["Ga", 0.1667, 0.6667, 0.17], ["Ga", 0.3333, 1.0, 0.17], ["Ga", 0.1667, 0.1667, 0.17], ["Ga", 0.3333, 0.5, 0.17], ["Ga", 0.5, 0.8333, 0.17], ["Ga", 0.5, 0.3333, 0.17], ["Ga", 0.6667, 0.6667, 0.17], ["Ga", 0.8333, 1.0, 0.17], ["Ga", 0.6667, 0.1667, 0.17], ["Ga", 0.8333, 0.5, 0.17], ["Ga", 0.0, 0.8333, 0.17], ["Ga", 1.0, 0.3333, 0.17], ["N", 0.0, 0.5, 0.184], ["N", 0.1667, 0.8333, 0.184], ["N", 0.0, 0.0, 0.184], ["N", 0.1667, 0.3333, 0.184], ["N", 0.3333, 0.6667, 0.184], ["N", 0.3333, 0.1667, 0.184], ["N", 0.5, 0.5, 0.184], ["N", 0.6667, 0.8333, 0.184], ["N", 0.5, 0.0, 0.184], ["N", 0.6667, 0.3333, 0.184], ["N", 0.8333, 0.6667, 0.184], ["N", 0.8333, 0.1667, 0.184], ["Ga", 0.0, 0.5, 0.2267], ["Ga", 0.1667, 0.8333, 0.2267], ["Ga", 0.0, 0.0, 0.2267], ["Ga", 0.1667, 0.3333, 0.2267], ["Ga", 0.3333, 0.6667, 0.2267], ["Ga", 0.3333, 0.1667, 0.2267], ["Ga", 0.5, 0.5, 0.2267], ["Ga", 0.6667, 0.8333, 0.2267], ["Ga", 0.5, 0.0, 0.2267], ["Ga", 0.6667, 0.3333, 0.2267], ["Ga", 0.8333, 0.6667, 0.2267], ["Ga", 0.8333, 0.1667, 0.2267], ["N", 0.1667, 0.6667, 0.2407], ["N", 0.3333, 1.0, 0.2407], ["N", 0.1667, 0.1667, 0.2407], ["N", 0.3333, 0.5, 0.2407], ["N", 0.5, 0.8333, 0.2407], ["N", 0.5, 0.3333, 0.2407], ["N", 0.6667, 0.6667, 0.2407], ["N", 0.8333, 1.0, 0.2407], ["N", 0.6667, 0.1667, 0.2407], ["N", 0.8333, 0.5, 0.2407], ["N", 0.0, 0.8333, 0.2407], ["N", 1.0, 0.3333, 0.2407], ["H", 0.3333, 1.0, 0.2629], ["H", 0.1667, 0.1667, 0.2629], ["H", 0.3333, 0.5, 0.2629], ["H", 0.5, 0.8333, 0.2629], ["H", 0.6667, 0.6667, 0.2629], ["H", 0.6667, 0.1667, 0.2629], ["H", 0.8333, 0.5, 0.2629], ["H", 0.0, 0.8333, 0.2629], ["H", 1.0, 0.3333, 0.2629], ["O", 0.3777, 0.2911, 0.8349], ["O", 0.6597, 0.5214, 0.7777], ["Y", 0.0283, 0.8382, 0.6785], ["O", 0.8205, 0.1886, 0.961], ["Y", 0.1003, 0.8022, 0.8069], ["O", 0.6608, 0.059, 0.7703], ["O", 0.3247, 0.1726, 0.959], ["O", 0.8184, 0.3252, 0.708], ["O", 0.1883, 0.8316, 0.6524], ["O", 0.3244, 0.7042, 0.9062], ["O", 0.3432, 0.1271, 0.8978], ["Sm", 0.3506, 0.4699, 0.7422], ["O", 0.0252, 0.8072, 0.7621], ["O", 0.8454, 0.745, 0.8983], ["Y", 0.7883, 0.027, 0.8009], ["Y", 0.4386, 0.8321, 0.8708], ["O", 0.8342, 0.6698, 0.6543], ["Y", 0.3023, 0.0844, 0.8505], ["O", 0.3435, 0.3427, 0.7049], ["Sm", 0.5879, 0.3562, 0.8137], ["O", 0.6211, 0.9592, 0.7009], ["O", 0.2226, 0.3679, 0.8979], ["Sm", 0.1462, 0.6747, 0.7434], ["O", 0.3429, 0.8892, 0.7562], ["O", 0.7316, 0.866, 0.834], ["O", 0.3037, 0.1579, 0.6512], ["Sm", 0.3769, 0.8508, 0.676], ["O", 0.3718, 0.4903, 0.792], ["O", 0.0196, 0.6639, 0.7054], ["Sm", 0.3482, 0.5159, 0.9338], ["O", 0.1375, 0.4561, 0.7319], ["Sm", 0.0043, 0.0101, 0.7465], ["Y", 0.2032, 0.2571, 0.8035], ["Sm", 0.9475, 0.3906, 0.81], ["O", 0.1124, 0.6152, 0.7937], ["O", 0.8284, 0.6076, 0.9598], ["Y", 0.5357, 0.8517, 0.7428], ["Sm", 0.6237, 0.6577, 0.6832], ["O", 0.0068, 0.0695, 0.9003], ["Y", 0.6344, 0.0058, 0.9409], ["O", 0.9747, 0.1384, 0.7114], ["Y", 0.2418, 0.7376, 0.9458], ["O", 0.7897, 0.8595, 0.7727], ["O", 0.9654, 0.7563, 0.8438], ["Y", 0.4595, 0.996, 0.7977], ["O", 0.9998, 0.0266, 0.9608], ["O", 0.8464, 0.8339, 0.7062], ["O", 0.665, 0.8231, 0.6511], ["Sm", 0.9058, 0.9072, 0.8631], ["O", 0.162, 0.3375, 0.652], ["O", 0.6409, 0.296, 0.9597], ["O", 0.4934, 0.7934, 0.7914], ["Y", 0.7901, 0.5721, 0.8683], ["Sm", 0.0419, 0.25, 0.8683], ["Sm", 0.7087, 0.683, 0.9369], ["O", 0.8264, 0.1544, 0.6519], ["O", 0.5624, 0.6637, 0.7332], ["Sm", 0.0099, 0.212, 0.9369], ["O", 0.511, 0.4893, 0.9602], ["O", 0.3605, 0.666, 0.9663], ["O", 0.9033, 0.2909, 0.9027], ["Y", 0.4955, 0.3084, 0.929], ["O", 0.509, 0.2055, 0.7757], ["O", 0.1919, 0.3507, 0.9625], ["Sm", 0.4868, 0.3107, 0.6748], ["O", 0.983, 0.1947, 0.7813], ["Y", 0.9367, 0.2781, 0.7398], ["O", 0.9994, 0.9993, 0.6531], ["Sm", 0.7928, 0.6832, 0.7449], ["O", 0.5082, 0.4963, 0.651], ["O", 0.1522, 0.0084, 0.7099], ["O", 0.0924, 0.0983, 0.8404], ["Y", 0.8416, 0.4074, 0.9384], ["Sm", 0.6688, 0.34, 0.7427], ["Y", 0.8192, 0.9879, 0.678], ["O", 0.3358, 0.7028, 0.7155], ["O", 0.705, 0.3892, 0.9007], ["Sm", 0.1735, 0.5048, 0.679], ["O", 0.3053, 0.8314, 0.8346], ["Sm", 0.1554, 0.0144, 0.9313], ["O", 0.5082, 0.1721, 0.7111], ["Y", 0.6124, 0.6837, 0.8051], ["O", 0.5315, 0.5168, 0.9051], ["O", 0.1435, 0.8501, 0.9608], ["Y", 0.2997, 0.6296, 0.8129], ["Y", 0.1597, 0.1815, 0.6807], ["O", 0.8464, 0.1849, 0.8384], ["O", 0.4457, 0.6683, 0.8481], ["O", 0.6725, 0.8471, 0.959], ["Y", 0.6678, 0.157, 0.6792], ["O", 0.6085, 0.0033, 0.8946], ["O", 0.1543, 0.4084, 0.8314], ["Y", 0.8523, 0.5028, 0.6779], ["O", 0.0467, 0.5251, 0.9587], ["O", 0.3426, 0.6669, 0.6517], ["Sm", 0.7091, 0.2158, 0.871], ["O", 0.2204, 0.2045, 0.7591], ["O", 0.013, 0.503, 0.6513], ["Sm", 0.327, 0.0813, 0.7441], ["O", 0.8625, 0.3925, 0.7673], ["O", 0.5209, 0.1308, 0.8388], ["O", 0.6245, 0.5495, 0.8408], ["O", 0.7941, 0.4131, 0.8385], ["O", 0.4461, 0.9513, 0.9614], ["O", 0.6816, 0.335, 0.6516], ["Sm", 0.4079, 0.4672, 0.8643], ["O", 0.6848, 0.5023, 0.7081], ["O", 0.2592, 0.0187, 0.8029], ["O", 0.5048, 0.0316, 0.6488]]}, "definitions": "The barrier for holes is the channel's valence edge less the insulator's, and that for electrons is the insulator's conduction edge less the channel's. By our own rule, the glass's valence edge passes over one filled level for every 20 anions, which in oxides usually puts it 0.2 to 0.7 eV under the highest, and with nitrogen can put it further. Its conduction edge passes over up to as many empty levels that are spread over fewer than ten atoms.", "run_times": ["r²SCAN and HSE06 on the channel's crystal in our DFT code (4 atoms): 11 s on 16 vCPUs (Intel Xeon).", "melt, quench and vibrations of the glass with PET-MAD, 6 runs (95 atoms): 977 to 1,296 s each on 4 vCPUs (AMD EPYC, Intel Xeon).", "r²SCAN relaxation of the glass in our DFT code, 6 runs (95 atoms): 99 to 874 s each on 16 vCPUs (AMD EPYC, Intel Xeon).", "levels of the glass in our DFT code, once with HSE06 and twice with dielectric-dependent PBE0, 6 runs (95 atoms): 330 to 660 s each on 16 vCPUs (Intel Xeon).", "melt and quench of the insulator on the channel with PET-MAD, 10 runs (277 atoms): 821 to 1,346 s each on 16 vCPUs (AMD EPYC).", "r²SCAN relaxation of the stack in our DFT code, 10 runs (367 atoms): 501 to 1,569 s each on 16 vCPUs (AMD EPYC, Intel Xeon)."]}